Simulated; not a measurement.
{"formula": "CaLaPd6", "space_group": "P-6m2", "property": "orbital make-up of the electronic states", "method": {"name": "r²SCAN, with Löwdin's projections of the states", "program": "our DFT code", "known_error": "In our tests on 61 crystals, our DFT code and VASP agreed within 0.05 eV on a centre and 1 point on a share nine times in ten, but another choice of orbitals often changes a share by 10 to 60% of itself, and typically moves a centre by 0.1 eV, or by 0.3 for an early metal's d and 0.7 for a metal's p."}, "notes": ["Our DFT code projects the states on free atoms' orbitals, made orthogonal by Löwdin's method, and our own script averages over energy, so counts and shares are approximate.", "A shell's centre is the mean energy of the middle 80% of its filled states, over all its element's atoms, and its marks are the means around their 10% and 90% points. Its count includes its share of the bonds, so a formally empty shell has one too.", "Energies are from the Fermi level, and states are counted down to −12 eV, or −17 for La 5d. A shell may have gaps between its marks, so its centre is a mean and needn't be a level. Weight in a distant band can pull a mark far out, and the centre too.", "Densities of states are of both spins, and are converged to about 5%, except beside narrow peaks and in dips. Those at the Fermi level are averaged over about 0.1 eV, so beside a steep edge they take in its tail.", "The empty d shell of Ca is projected on for the shares, and not for the counts.", "The d shells of Ca and La are wide enough to take in part of the neighbours' states, so their weight in the filled states and at the Fermi level can be too high.", "The f shell of La is empty in the free atom, so its count is mixed in from other states, and its weight in the filled states and at the Fermi level depends much on the projection."], "caution": "Some of these results are doubtful; see the notes after them.", "values": {"filled_shells": {"La 5d": {"electrons_per_atom": 2.2, "centre_eV": -2.74, "lower_mark_eV": -4.1, "upper_mark_eV": -0.7}, "La 4f": {"electrons_per_atom": 0.3, "centre_eV": -2.13, "lower_mark_eV": -3.6, "upper_mark_eV": -0.9}, "Pd 4d": {"electrons_per_atom": 9.4, "centre_eV": -2.35, "lower_mark_eV": -3.8, "upper_mark_eV": -0.9}}, "states_at_the_fermi_level_per_eV_per_atom": 0.35, "mean_states_per_eV_per_atom_in_ranges_from_the_fermi_level": {"−1.5 to 0 eV": 1.32, "−0.3 to 0 eV": 0.43, "0 to 0.3 eV": 0.29, "0 to 1.5 eV": 0.27}, "shares_at_the_fermi_level_percent": {"Pd 4d": 29, "La 5d": 14, "Ca 3d": 8, "La 4f": 1, "the rest": 47}, "states_at_the_fermi_level_per_eV_per_atom_of_its_element": {"Ca 3d": 0.23, "La 5d": 0.39, "La 4f": 0.037, "Pd 4d": 0.14}}, "structure": {"cell": {"a": 5.942, "c": 4.724}, "sites": [["Ca", "1a", 0, 0, 0], ["La", "1d", "1/3", "2/3", 0.5], ["Pd", "3j", 0.5086, 0.4914, 0], ["Pd", "3k", 0.8268, 0.1732, 0.5]], "relaxed_in": "r²SCAN", "starting_structure": "a calculated one from the Alexandria database"}, "ground_state": {"method": "r²SCAN", "program": "our DFT code", "energy_above_hull_meV_per_atom": 63, "magnetic_order": "none"}, "notes_on_the_results": {"notes": ["Within 1.5 eV of the Fermi level the density of states, per eV and atom and averaged over about 0.1 eV, is highest (2.36) at −1.25 eV. Within 1.5 eV of the Fermi level it is lowest (0.22) at +0.85 eV.", "The rest of the states lies in shells that aren't named, such as most elements' outer s, or in no orbital, as between the atoms. At the Fermi level it is so large that the named shells are a poor description. Most metals' empty p shells aren't projected on, so their neighbours' counts and shares take in part of that weight."]}, "run_times": {"this_property": ["Our DFT code, r²SCAN single point with density of states, 2 runs (8 atoms, 392 k-points, 2,366-point k-mesh for the density of states): 76 to 82 s each on 4 vCPUs (AMD EPYC).", "Of these, the runs added for the analysis of the shells (methods run: r²SCAN) used 5.5 vCPU-minutes.", "Of these, the runs added for the analysis of the Fermi level (methods run: r²SCAN) used 5.1 vCPU-minutes.", "A calculation may also rest on runs that weren't added for it."]}}